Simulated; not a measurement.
{"formula": "V(CO3)2", "space_group": "P2_1/c", "property": "band gap", "method": {"name": "HSE06, without phonons or spin–orbit coupling", "program": "dft", "known_error": "In our tests on seven magnetic oxides of Ti or V, HSE06's gap was 0.9 to 2.2 eV wider than the measured one."}, "notes": ["The least direct gap is taken within one spin.", "HSE06's band edges were sought on its k-mesh, at points where the ground state's bands lie at or near their edges, and where its own levels pointed to a narrower gap. So a place that symmetry doesn't fix is usually taken from those bands, and is only rough.", "Excitations within a partly filled d shell can absorb light far below this gap.", "Coordinates of k are in the reciprocal axes of the conventional cell.", "The remaining notes are on the crystal's structure and ground state.", "r²SCAN+U can choose the wrong magnetic order, or give one to a crystal that really has none.", "A U can give moments to a compound with one d electron that really has none, as it does the metal SrVO₃, and VO₂, whose ions really pair."], "structure": {"cell": {"a": 4.556, "b": 5.454, "c": 9.163, "beta": 120.24}, "sites": [["V", "2a", 0, 0, 0], ["C", "4e", 0.331, 0.2306, 0.8251], ["O", "4e", 0.0717, 0.1941, 0.8376], ["O", "4e", 0.3093, 0.2043, 0.1863], ["O", "4e", 0.3654, 0.7021, 0.5449]], "relaxed_in": "r²SCAN+U (U = 1 eV on V)", "starting_structure": "a calculated one from the Alexandria database"}, "values": {"band_gap_eV": 2.6, "gap_type": "indirect", "valence_top_at": "near k = (0.2, 0, 0.29)", "conduction_bottom_at": "Γ", "least_direct_gap_eV": 2.71, "least_direct_gap_at": "Γ", "sizes_of_the_largest_moments_within_atomic_spheres_μB": {"V": 0.81}}, "ground_state": {"method": "r²SCAN+U", "program": "dft", "energy_above_hull_meV_per_atom": 53, "band_gap_eV": 1.11, "magnetic_order": "ferromagnetic"}, "notes_on_the_results": {"notes": ["Both edges belong to the majority spin."]}, "run_times": {"this_property": ["HSE06 single point with band energies (18 atoms, 40 k-points, bands at 6 k-points, spin-polarised): 46 s on 16 vCPUs (AMD EPYC)."]}}